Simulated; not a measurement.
{"material": "amorphous SiO₂/largely crystalline HfO₂ with an oxide layer of 50% Al and 50% Dy, at 3.6×10¹⁴ cations/cm²", "family": "thinner and thicker dipole layers between amorphous silica and largely crystalline hafnia", "design": {"dopant": "Al", "codopant": "Dy", "share": 50, "cations": 4}, "added_cations_1e14_per_cm2": {"Al": 1.81, "Dy": 1.81}, "method": "Learned potentials made this structure. NEP89 quenched the two films, and PET-MAD relaxed them, and then, with every mass set to 25 u, melted the middle of the stack at 5000 K, held it at 3200 K for 4.5 ps, cooled it to 1400 K in 9 ps and then to 100 K, and relaxed it. r²SCAN in our DFT code at 500 eV (PAW, Γ point, dipole correction) then relaxed it for up to 12 steps, towards 0.12 eV/Å. Atoms tagged 0 stayed where the potentials put them, and those tagged 2 moved as one body. The undoped stacks' and crystalline oxides' values were calculated beforehand in our DFT code, with the same PAW files. A threshold shift is the vacuum step of a blank, which is the same stack with a layer of HfO₂, less this stack's. The learned potential is poor for open 4f shells, so it melted Y in place of Dy, and only the DFT relaxation tells the two apart. There Dy is trivalent, with its 4f electrons held in the core, so their levels are left out of the gap. The blank's layer has as many cations as this one. What HSE06 adds to the blank is taken from a blank with eight. No cell was tested for whether bonds still join the silica to the hafnia.", "check_against_measurements": "At this dose the method failed its check. With La, Al and Y, mean shifts from the blank were 0.165 V off, where predicting no shift gives 0.166, though the three came out in the measured order. From the stack with no layer, which wasn't the check's zero, they were 0.05 V off. The measured values were interpolated or scaled from other doses, and the other elements and quantities are unchecked at this one. Measured with Al alone, in other stacks: +40 mV for each 10¹⁴/cm² (Suarez-Segovia et al., IEEE Electron Device Letters), and +0.12 V for 0.56 nm of its oxide (Zheng et al., IEEE Transactions on Electron Devices, 2022). Measured with Dy alone, in other stacks: about −0.25 V from a 1 nm cap, of which an unknown share reached the interface (Van Elshocht et al., Journal of Vacuum Science and Technology B 27, 209, 2009).", "limits": "There is no silicon channel, gate metal or fixed charge, and the layer was put at the interface by hand. The potentials have no explicit long-range electrostatics. PET-MAD's energies favour large dipoles more than r²SCAN's do, so it probably exaggerates differences between layers. The slab's free faces can set its gap. The melt's height is fixed by an assumed volume for each oxide, which the added thickness mostly repeats.", "note": "This is one small glass. Its step scatters from glass to glass by 0.6 to 1.2 V, depending on the layer, so only the mean of many is a prediction. A state's shares are as our DFT code divides it among the atoms, and another division would give other shares.", "caution": "Some of these results are doubtful; see the notes after them.", "zero_of_the_shifts": "The blank only adds HfO₂ to HfO₂, which should shift nothing, yet its vacuum step lies 0.21 ± 0.05 V from that of the stack with no layer, for an unknown cause. So the zero of these shifts is unsure by about that much, and those from the blank were mostly more negative than the measured ones. This layer's mean shift is negative from the blank and positive from the stack with no layer, so the calculation doesn't show which way it moves a threshold.", "threshold_shift_of_all_cells_V": {"mean": -0.112, "standard_error": 0.088, "cells": 124, "mean_from_the_stack_with_no_layer": 0.103}, "r2SCAN": {"vacuum_step_hafnia_less_silica_eV": -1.628, "slab_gap_eV": 4.175, "highest_filled_state_shares": {"O": 0.94, "Si": 0.01, "Hf": 0.04, "Al": 0.0, "Dy": 0.0}, "lowest_empty_state_shares": {"O": 0.41, "Si": 0.0, "Hf": 0.58, "Al": 0.0, "Dy": 0.01}, "threshold_shift_V": 0.247, "largest_force_left_eV_per_angstrom": 0.075, "dopants": {"Al": {"effective_coordination_number": 3.91, "oxygen_bond_angstrom": 1.775, "share_of_its_oxygens_on_Si": 0.62, "share_of_its_oxygens_on_Hf": 0.62}, "Dy": {"effective_coordination_number": 5.11, "oxygen_bond_angstrom": 2.253, "share_of_its_oxygens_on_Si": 0.3, "share_of_its_oxygens_on_Hf": 0.9}}, "Si_O_Si_bridges": 42, "oxygens_on_one_Si": 12, "O_O_bonds": 0}, "structure_from_the_learned_potentials": {"cell_angstrom": [10.5, 10.5, 28.0], "elements": "O O Si O O O O O O O Si O O O Si Si O O Si Si O O Si Si O O Si O Si Si O Si Si Si Si Si O Si Si O Si O Si O O O O O Si O O O O O O Si O O O O O O O Si O O Si O O O O O Hf O O Hf O O O O O Hf Hf Hf O Hf O O O O Hf O O O Hf O O Hf Hf O O O O O O O Hf O O O Hf Hf Hf O O O O O O O O Hf O O O Hf Hf Hf O Hf O Hf O O Hf O O O O Hf Hf Hf O O O O O Al Al Dy O O O Dy", "tags": "0101110100101101000010010111110001110000000001010000111101111101111110002112122122111122222122111122112112122111211221212211211212222112112212211111111111", "positions_angstrom": [[8.918, 8.432, 8.49], [1.169, 0.814, 14.207], [9.775, 1.052, 7.256], [7.543, 10.108, 10.272], [9.538, 8.729, 11.13], [5.56, 1.179, 11.425], [4.837, 8.443, 8.088], [7.779, 8.479, 13.181], [6.283, 1.078, 8.703], [0.777, 1.049, 6.668], [5.961, 7.36, 11.144], [5.702, 6.305, 5.659], [5.306, 2.836, 19.069], [4.97, 6.616, 10.085], [7.134, 6.383, 6.531], [5.116, 1.568, 18.066], [3.78, 4.45, 5.404], [2.109, 9.531, 5.544], [1.842, 8.138, 6.385], [5.511, 2.351, 8.058], [9.564, 10.36, 13.379], [2.535, 3.349, 7.358], [4.111, 5.93, 6.055], [7.972, 3.8, 10.535], [6.579, 3.515, 7.835], [6.704, 4.112, 16.993], [0.498, 1.516, 9.996], [2.494, 4.261, 9.974], [9.264, 8.818, 12.718], [8.363, 8.749, 9.986], [4.159, 5.885, 7.679], [8.142, 3.76, 7.557], [2.794, 3.078, 8.927], [0.187, 1.026, 12.94], [2.714, 4.097, 11.587], [10.394, 3.728, 11.895], [8.94, 2.442, 6.956], [2.239, 0.499, 6.242], [9.228, 8.556, 6.899], [8.087, 7.658, 6.13], [5.133, 6.892, 8.522], [8.111, 5.044, 6.532], [3.501, 2.99, 6.093], [4.367, 2.756, 9.126], [4.866, 2.257, 6.583], [0.574, 0.653, 11.396], [2.849, 6.98, 5.736], [6.484, 4.378, 10.915], [3.508, 9.333, 8.417], [3.264, 0.193, 7.523], [6.653, 6.576, 8.074], [2.259, 8.384, 7.954], [7.38, 7.541, 10.437], [1.248, 4.58, 12.214], [3.534, 10.269, 12.624], [3.591, 9.067, 11.514], [0.204, 7.961, 6.442], [0.083, 2.986, 10.48], [7.823, 2.183, 10.624], [6.114, 6.393, 12.482], [2.519, 7.957, 11.962], [4.167, 1.38, 14.413], [8.663, 4.085, 9.068], [6.722, 1.006, 10.32], [3.335, 9.625, 9.996], [8.972, 4.471, 11.67], [5.619, 4.802, 12.237], [1.94, 1.741, 9.323], [10.188, 2.567, 13.033], [9.102, 10.183, 6.647], [2.8, 1.732, 5.311], [9.939, 0.973, 8.876], [10.332, 8.02, 22.262], [2.1, 8.948, 14.711], [8.654, 10.391, 18.807], [6.832, 2.772, 22.265], [1.723, 5.163, 19.019], [1.585, 4.065, 22.637], [3.332, 1.297, 20.875], [0.429, 7.882, 16.506], [10.33, 9.271, 20.679], [3.332, 2.77, 22.263], [7.162, 9.568, 17.462], [5.322, 6.839, 17.656], [4.572, 8.096, 13.955], [6.442, 7.636, 14.443], [8.582, 1.626, 22.689], [3.332, 6.548, 20.877], [6.833, 6.547, 20.877], [8.581, 9.315, 22.637], [8.582, 5.434, 21.164], [5.19, 8.704, 11.488], [10.333, 6.549, 20.873], [1.581, 1.624, 22.687], [3.306, 9.36, 18.42], [5.413, 6.276, 15.777], [3.218, 7.487, 17.533], [10.479, 4.202, 18.525], [3.332, 8.021, 22.264], [5.082, 1.624, 22.688], [1.6, 10.455, 19.025], [3.23, 10.315, 16.638], [10.332, 1.298, 20.876], [1.37, 2.694, 18.034], [4.834, 5.399, 18.959], [5.083, 6.874, 22.689], [0.174, 9.504, 15.263], [6.831, 9.27, 20.68], [10.331, 4.022, 20.682], [5.312, 8.752, 18.237], [9.002, 6.974, 16.676], [10.351, 0.859, 18.473], [6.834, 8.02, 22.264], [3.178, 4.728, 16.708], [10.48, 5.39, 16.899], [5.078, 4.065, 22.637], [8.579, 4.067, 22.639], [6.016, 9.267, 15.684], [6.832, 1.298, 20.877], [6.525, 1.111, 17.446], [8.584, 6.874, 22.689], [5.082, 0.184, 21.164], [10.473, 8.067, 13.55], [4.061, 2.379, 17.087], [3.332, 4.021, 20.679], [3.38, 3.92, 18.555], [7.315, 3.456, 18.657], [1.581, 0.185, 21.162], [8.059, 6.508, 15.136], [5.082, 5.435, 21.164], [5.081, 9.315, 22.637], [8.581, 0.186, 21.164], [6.832, 4.02, 20.681], [1.981, 6.262, 14.562], [4.016, 9.772, 14.742], [1.58, 9.315, 22.635], [9.168, 2.569, 18.402], [8.599, 5.052, 18.981], [3.332, 9.269, 20.68], [10.332, 2.771, 22.265], [1.846, 6.329, 16.455], [1.581, 5.435, 21.164], [1.581, 6.874, 22.689], [4.55, 0.4, 18.997], [7.354, 7.445, 17.756], [8.744, 9.068, 16.214], [3.015, 2.589, 12.065], [4.212, 1.423, 12.564], [1.79, 7.634, 13.502], [2.208, 1.665, 16.011], [4.005, 4.97, 12.025], [0.303, 0.516, 16.599], [5.872, 3.94, 13.545], [5.171, 4.063, 15.538]]}, "structure_after_r2SCAN": {"cell_angstrom": [10.5, 10.5, 28.0], "elements": "O O Si O O O O O O O Si O O O Si Si O O Si Si O O Si Si O O Si O Si Si O Si Si Si Si Si O Si Si O Si O Si O O O O O Si O O O O O O Si O O O O O O O Si O O Si O O O O O Hf O O Hf O O O O O Hf Hf Hf O Hf O O O O Hf O O O Hf O O Hf Hf O O O O O O O Hf O O O Hf Hf Hf O O O O O O O O Hf O O O Hf Hf Hf O Hf O Hf O O Hf O O O O Hf Hf Hf O O O O O Al Al Dy O O O Dy", "tags": "0101110100101101000010010111110001110000000001010000111101111101111110002112122122111122222122111122112112122111211221212211211212222112112212211111111111", "positions_angstrom": [[8.918, 8.432, 8.49], [1.374, 0.783, 14.085], [9.775, 1.052, 7.256], [7.611, 10.101, 10.268], [9.674, 8.725, 11.05], [5.622, 1.167, 11.394], [4.837, 8.443, 8.088], [7.992, 8.397, 13.095], [6.283, 1.078, 8.703], [0.777, 1.049, 6.668], [6.052, 7.341, 11.107], [5.702, 6.305, 5.659], [5.632, 2.734, 18.922], [5.013, 6.615, 10.086], [7.134, 6.383, 6.531], [5.456, 1.472, 17.916], [3.78, 4.45, 5.404], [2.109, 9.531, 5.544], [1.842, 8.138, 6.385], [5.511, 2.351, 8.058], [9.743, 10.282, 13.351], [2.535, 3.349, 7.358], [4.111, 5.93, 6.055], [7.997, 3.779, 10.525], [6.579, 3.515, 7.835], [7.032, 3.959, 16.792], [0.517, 1.515, 9.969], [2.485, 4.26, 9.968], [9.472, 8.76, 12.647], [8.426, 8.741, 9.989], [4.159, 5.885, 7.679], [8.142, 3.76, 7.557], [2.794, 3.078, 8.927], [0.314, 0.99, 12.894], [2.732, 4.088, 11.575], [10.41, 3.691, 11.9], [8.94, 2.442, 6.956], [2.239, 0.499, 6.242], [9.228, 8.556, 6.899], [8.087, 7.658, 6.13], [5.133, 6.892, 8.522], [8.111, 5.044, 6.532], [3.501, 2.99, 6.093], [4.367, 2.756, 9.126], [4.866, 2.257, 6.583], [0.648, 0.632, 11.342], [2.849, 6.98, 5.736], [6.499, 4.371, 10.805], [3.508, 9.333, 8.417], [3.264, 0.193, 7.523], [6.653, 6.576, 8.074], [2.259, 8.384, 7.954], [7.484, 7.504, 10.436], [1.269, 4.539, 12.223], [3.685, 10.25, 12.584], [3.741, 9.07, 11.457], [0.204, 7.961, 6.442], [0.1, 2.978, 10.471], [7.87, 2.165, 10.615], [6.196, 6.342, 12.421], [2.718, 7.914, 11.875], [4.342, 1.378, 14.343], [8.663, 4.085, 9.068], [6.777, 0.992, 10.295], [3.398, 9.666, 9.982], [8.979, 4.424, 11.69], [5.64, 4.779, 12.13], [1.954, 1.736, 9.298], [10.235, 2.499, 13.009], [9.102, 10.183, 6.647], [2.8, 1.732, 5.311], [9.939, 0.973, 8.876], [10.676, 7.906, 22.072], [2.352, 8.892, 14.605], [8.988, 10.305, 18.666], [7.175, 2.658, 22.074], [2.046, 5.075, 18.83], [1.928, 3.951, 22.446], [3.675, 1.183, 20.685], [0.722, 7.774, 16.381], [10.674, 9.157, 20.488], [3.676, 2.657, 22.072], [7.475, 9.456, 17.35], [5.615, 6.745, 17.502], [4.814, 8.05, 13.866], [6.679, 7.541, 14.349], [8.926, 1.512, 22.499], [3.675, 6.434, 20.687], [7.177, 6.433, 20.686], [8.924, 9.201, 22.446], [8.926, 5.321, 20.974], [5.342, 8.732, 11.405], [10.676, 6.435, 20.683], [1.924, 1.51, 22.497], [3.627, 9.264, 18.255], [5.701, 6.148, 15.639], [3.53, 7.386, 17.374], [10.797, 4.102, 18.344], [3.676, 7.907, 22.074], [5.425, 1.511, 22.498], [1.94, 10.364, 18.863], [3.521, 10.251, 16.506], [10.675, 1.184, 20.686], [1.704, 2.596, 17.898], [5.162, 5.281, 18.769], [5.426, 6.761, 22.498], [0.43, 9.426, 15.165], [7.175, 9.156, 20.49], [10.675, 3.908, 20.492], [5.616, 8.645, 18.11], [9.299, 6.848, 16.537], [10.684, 0.773, 18.332], [7.177, 7.906, 22.073], [3.453, 4.583, 16.52], [10.786, 5.266, 16.714], [5.421, 3.952, 22.447], [8.922, 3.953, 22.448], [6.314, 9.186, 15.578], [7.176, 1.184, 20.686], [6.882, 1.028, 17.331], [8.928, 6.76, 22.499], [5.425, 0.07, 20.973], [10.708, 8.005, 13.433], [4.384, 2.265, 16.952], [3.675, 3.907, 20.488], [3.691, 3.799, 18.381], [7.639, 3.329, 18.454], [1.924, 0.071, 20.971], [8.358, 6.434, 14.994], [5.425, 5.321, 20.974], [5.425, 9.201, 22.447], [8.924, 0.072, 20.973], [7.175, 3.906, 20.49], [2.276, 6.201, 14.445], [4.269, 9.723, 14.63], [1.924, 9.201, 22.444], [9.503, 2.471, 18.2], [8.926, 4.949, 18.789], [3.676, 9.155, 20.489], [10.676, 2.657, 22.074], [2.134, 6.229, 16.328], [1.925, 5.321, 20.974], [1.924, 6.761, 22.498], [4.883, 0.297, 18.824], [7.644, 7.334, 17.604], [9.049, 8.968, 16.112], [3.07, 2.585, 12.044], [4.297, 1.436, 12.513], [2.018, 7.574, 13.411], [2.493, 1.618, 15.862], [4.028, 4.979, 11.974], [0.637, 0.417, 16.481], [5.92, 3.831, 13.367], [5.416, 3.924, 15.405]]}, "notes_on_the_results": {"known_limit": "Where our DFT code holds a lanthanide's 4f shell in the core, it uses pslibrary's PAW files with an added f projector. That projector was set by agreement with VASP, so a repeat in VASP isn't wholly independent. "}, "run_times": ["melt and quench of 2 cells with the learned potential PET-MAD, 64 runs (154 atoms): 1,965 to 4,939 s each on 4 vCPUs (AMD EPYC, Intel Xeon).", "r²SCAN relaxation in our DFT code, 126 runs (154 atoms): 100 to 594 s each on 16 vCPUs (AMD EPYC, Intel Xeon).", "HSE06 single point in our DFT code, 4 runs (154 atoms): 413 to 609 s each on 16 vCPUs (AMD EPYC)."]}